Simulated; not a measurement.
{"formula": "KCuUTe3", "space_group": "Cmcm", "property": "Bader charges", "method": {"name": "r²SCAN+rVV10, with Bader's analysis of the density", "program": "our DFT code", "known_error": "In our tests on over 100 crystals, our DFT code's and VASP's mean charges of an element differed by 0.01 e in the median, and by about 0.3 e at most, in perchlorates, where our DFT code's match a calculation with all the electrons."}, "notes": ["Sites are numbered by element in the order of the structure's list, and are given only where an element's atoms differ by 0.05 e or more.", "A Bader charge is not an oxidation state: in a salt it's usually smaller, and in an alloy it also counts how the atoms share the space.", "Our own script averages the atoms' charges, and gives any maximum of the density on a bond between two like atoms of a non-metal or metalloid to those atoms.", "The values leave out spin–orbit coupling.", "The remaining notes are on the crystal's structure and ground state.", "A partly filled 5f shell has several states in r²SCAN, and a calculation can end in one that is up to 0.1 eV per atom above the lowest, with another gap and another ranking of the magnetic orders.", "The ground state's moments on uranium are the spins alone, without the orbital moments that spin–orbit coupling brings. The real moments on uranium, and their order, may be quite different, or they may vanish.", "With moments on an open 5f shell, the gap in r²SCAN+rVV10 was typically one to two thirds of HSE06's in our tests, both without spin–orbit coupling, which may narrow them.", "r²SCAN+rVV10 can choose the wrong magnetic order, or give one to a crystal that really has none."], "caution": "The crystal's structure or ground state is in some doubt; see the notes after the results.", "structure": {"cell": {"a": 4.321, "b": 15.327, "c": 11.408}, "sites": [["K", "4c", 0, 0.2527, 0.25], ["Cu", "4c", 0, 0.533, 0.25], ["U", "4a", 0, 0, 0], ["Te", "4c", 0, 0.9321, 0.25], ["Te", "8f", 0, 0.3664, 0.5657]], "relaxed_in": "r²SCAN+rVV10", "starting_structure": "a calculated one from the Alexandria database"}, "values": {"mean_charges_e": {"K": 0.81, "Cu": 0.15, "U": 1.77, "Te": -0.91}, "charges_of_unlike_sites_e": {"Te1": -0.87, "Te2": -0.93}, "mean_basin_volumes_Å3": {"K": 21.9, "Cu": 16.3, "U": 22.2, "Te": 42.8}}, "ground_state": {"method": "r²SCAN+rVV10", "program": "our DFT code", "energy_above_hull_meV_per_atom": 0, "magnetic_order": "antiferromagnetic"}, "notes_on_the_results": {"notes": ["The remaining notes are on the crystal's structure and ground state.", "The ground state's band edges weren't searched for again with spin–orbit coupling, so its gap with that may be too wide."]}, "run_times": {"this_property": ["Our DFT code, r²SCAN+rVV10 single point with Bader charges (24 atoms, 96 k-points, spin-polarised): 10 min on 32 vCPUs (Intel Xeon)."]}}